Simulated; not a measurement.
{"formula": "YPO4", "space_group": "I4_1/amd", "property": "relaxed structure and ground state", "method": {"name": "revPBE+D3", "program": "dft", "in_general": "The crystal is relaxed with density functional theory in a plane-wave PAW code, using revPBE+D3, with spin. That is revPBE, a GGA functional, with the D3(BJ) correction for dispersion forces. DFT starts from a learned potential's guess (PET-MAD or PET-OMat) where that lies near the starting structure, and from the starting structure too where the guess goes far. A few collinear magnetic orders are tried wherever a moment survives, and the relaxation keeps the starting symmetry unless such an order lowers it. All this is at 0 K, for perfectly ordered crystals, without zero-point energy, spin–orbit coupling or a Hubbard U."}, "values": {"volume_Å3_per_atom": 12.02, "density_g_per_cm3": 4.23, "formation_energy_eV_per_atom": -2.999, "band_gap_eV": 6.04, "least_direct_gap_eV": 6.2, "magnetic_order": "none"}, "structure": {"origin_choice": 2, "cell": {"a": 6.904, "c": 6.052}, "sites": [["Y", "4a", 0, 0.75, 0.125], ["P", "4b", 0, 0.25, 0.375], ["O", "16h", 0, 0.0741, 0.2149]], "relaxed_in": "revPBE+D3", "starting_structure": "a measured one from the Crystallography Open Database", "before_relaxation": {"space_group": "I4_1/amd", "origin_choice": 2, "cell": {"a": 6.882, "c": 6.018}, "sites": [["Y", "4a", 0, 0.75, 0.125], ["P", "4b", 0, 0.25, 0.375], ["O", "16h", 0, 0.0749, 0.2147]]}}, "measured": ["Measured at an unlisted temperature: a = 6.882 Å and c = 6.018 Å (Milligan et al., Inorganica Chimica Acta 60, 39, 1982; COD 1530427). The relaxed volume is 1.2% larger. In the measured cell, the relaxed fractional coordinates put every atom within 0.01 Å of its measured place."], "notes_on_the_results": {"notes": ["Relaxed YPO₄: space group I4_1/amd, 12 atoms in the primitive cell, 12.02 Å³ per atom, 4.23 g/cm³", "Neighbours: Y has 8 O (4 at 2.30 and 4 at 2.39 Å) [distorted YO₈ triangular dodecahedron]. P has 4 O at 1.55 Å. O has 1 P at 1.55 Å and 2 Y at 2.30 and 2.39 Å. The shortest Y–Y distance is 3.77 Å.", "Formation energy: −2.999 eV per atom, from hcp Y (space group P6_3/mmc), black P (space group Cmce; measured enthalpies usually start from red P or else from white P, which lies higher) and O₂ molecules.", "Magnetism: no moments survive from a start with parallel spins.", "Band gap (revPBE+D3): 6.04 eV, indirect, from Γ to a point near k = (0.36, 0.36, 0). The least direct gap is 6.20 eV, at Γ. Here k is in the reciprocal axes of the conventional cell."]}, "run_times": {"this_calculation": ["revPBE+D3 single point, 2 runs (12 atoms): 4 s (4×4×4 k-mesh, spin-polarised) and 7 s (256 k-points) on 4 vCPUs (AMD EPYC).", "revPBE+D3 relaxation (12 atoms, 4×4×4 k-mesh, 6 steps): 7 s on 4 vCPUs (AMD EPYC).", "revPBE+D3 single point with band energies, 3 runs (12 atoms, 4×4×4 k-mesh): from 4 s (bands at 27 k-points) to 5 s (bands at 61 k-points) on 4 vCPUs (AMD EPYC), summing to 13 s.", "s-dftd3, D3 dispersion energies at several volumes (12 atoms): 1 s on 4 vCPUs (AMD EPYC).", "Together these used 2.1 vCPU-minutes."]}}